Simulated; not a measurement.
{"formula": "KTlZn2Cl8", "space_group": "C2/m", "property": "spin–orbit splittings at the band edges", "method": {"name": "r²SCAN with spin–orbit coupling", "program": "dft", "known_error": "In our tests on 11 semiconductors with no atom heavier than tellurium, r²SCAN's split-off energies were typically 5% under the measured ones (in Carrier and Wei, arXiv:cond-mat/0403409), while its gaps are usually too narrow, and its spin splittings have had only one test against measurement (Sakano et al., arXiv:1205.3005)."}, "notes": ["The bands, and so the gap, were made self-consistent with spin–orbit coupling, with no atom moved.", "The crystal has an inversion, which with time reversal keeps every level twofold, so no band's spins are split.", "Coordinates of k are in the reciprocal axes of the conventional cell.", "The remaining notes are on the crystal's structure and ground state.", "The gap of a halide in r²SCAN+rVV10 is typically 25 to 35% too narrow, by our tests."], "values": {"r²SCAN_gap_without_the_coupling_eV": 1.97, "r²SCAN_gap_with_the_coupling_eV": 1.98, "valence_top_at": "zone-boundary point k = (0, 0, 0.5)", "conduction_bottom_at": "Γ", "valence_spin_splitting_meV": 0, "valence_spin_splitting_coefficient_α_eV_Å": 0, "conduction_spin_splitting_meV": 0, "conduction_spin_splitting_coefficient_α_eV_Å": 0}, "structure": {"cell": {"a": 10.033, "b": 7.138, "c": 9.034, "beta": 97.78}, "sites": [["K", "2a", 0, 0, 0], ["Tl", "2c", 0, 0, 0.5], ["Zn", "4i", 0.3823, 0, 0.7256], ["Cl", "4i", 0.2563, 0, 0.4962], ["Cl", "4i", 0.3103, 0, 0.9421], ["Cl", "8j", 0.0292, 0.2491, 0.7154]], "relaxed_in": "r²SCAN+rVV10", "starting_structure": "a calculated one from the Alexandria database"}, "ground_state": {"method": "r²SCAN+rVV10", "program": "dft", "energy_above_hull_meV_per_atom": 35, "magnetic_order": "none"}, "notes_on_the_results": {"notes": ["Without the coupling, neither edge is a threefold level that lies clear of the other bands, so no split-off energy is given."]}, "run_times": {"this_property": ["r²SCAN single point, 2 runs (12 atoms): 21 s (36 k-points) and 50 s (128 k-points) on 4 vCPUs (Intel Xeon).", "r²SCAN single point with band energies (12 atoms, 36 k-points, bands at 75 k-points): 8 s on 16 vCPUs (Intel Xeon).", "r²SCAN single point with band energies (12 atoms, 36 k-points, bands at 21 k-points): 25 s on 4 vCPUs (Intel Xeon).", "r²SCAN+SOC single point with band energies (12 atoms, 36 k-points, with a search for the band edges over many further k-points): 17 s on 16 vCPUs (Intel Xeon).", "Together these used 13 vCPU-minutes."]}}